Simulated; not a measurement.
{"material": "RhSb on InAlAs₂(001)", "family": "metallic compounds on III–V and II–VI semiconductors", "design": {"semiconductor": "InAlAs2", "face": "(001)", "contact": "RhSb"}, "name": "RhSb on InAlAs₂(001)", "semiconductor": "InAlAs2", "semiconductor_face": "(001)", "contact": "RhSb", "contact_structure": "relaxed from COD 9009911", "contact_space_group": "Pnma", "spin": "none, so any magnetic order is left out", "terminating_element": null, "segregated_element": null, "method": "Periodic cells of alternating semiconductor and contact, each with two interfaces and its own orientation of the contact, which takes the strain. The learned potential PET-MAD chose each cell's endings and arrangement. Our DFT code then relaxed all but the semiconductor's middle in r²SCAN (with that build's own PAW datasets, at 480 eV). That build's own runs of the bulk crystals set its energies and levels against tables of the crystals' lattices, energies of formation and HSE06 band edges. Those tables and the comparison with measurements were made beforehand, with older builds of our DFT code. A barrier joins r²SCAN's Fermi level to the bulk's HSE06 band edges through the electrostatic potential in that middle, with spin–orbit coupling in the valence edge. It and the interface energy are means of the cell's two interfaces. The interface energy is against the bulk semiconductor and the strained contact, whose strain energy is the learned potential's, at the chemical potentials given, which are in the middle of any range that is left free, and against the pure element for any added atoms. That with no reservoir has each cell at the potentials that favour it least, of those that the two crystals allow with the difference between the two mixed elements held as given. A relaxation has settled once its forces are under 0.12 eV/Å and the next step promises under 0.03 eV, or once they are under 0.35 eV/Å and two steps have gained under 0.03 eV.", "check_against_measurements": {"summary": "This method failed its comparison with measurements on such contacts. Against 47 published barriers of cleanly laid contacts on III–V crystals, nearly all pure metals and two on an antimony-covered face, it was 0.30 eV off (root mean square), and 0.19 eV too low on average. The difference between two contacts on one crystal was 0.22 eV off, which is worse than the 0.17 eV of predicting none, though the difference between two semiconductors under one metal did beat that. These compounds, the ordered alloys and interface energies are unchecked. So these values are this method's, and aren't known to be a real contact's.", "properties": {}}, "notes": ["with one cell, the barrier is that of the arrangement found, and another search could give a different one", "arsenic's chemical potential is against its layers as r²SCAN relaxed them, which lie much further apart than in grey arsenic", "every interface is clean and at 0 K; the search lets the outer 3 to 4 Å of each crystal mix, which for a reactive metal can take up most or all of the contact, as that may be only 11 Å thick", "the search is short and can miss the lowest arrangement, and the barriers have no image lowering or band bending", "the k-mesh is shifted to leave out the zone's centre, so states at a band's very edge aren't sampled; a negative barrier means that the Fermi level lies in the band, and its size is rough", "VASP supplied the band edges' small steps from the k-mesh to the true extrema, and the spin–orbit shift", "the two mixed elements' chemical potentials differ as the energies of formation of InAs and AlAs do, or as nearly as the contact allows", "InAlAs₂ is an ordered crystal, which stands for the alloy with equal parts"], "caution": "Some of these results are doubtful; see the notes after them.", "electron_barrier_eV": 0.67, "hole_barrier_eV": 0.69, "hse06_band_gap_eV": 1.36, "interface_energy_J_per_m2": 0.95, "interface_energy_with_no_reservoir_J_per_m2": 1.24, "values_are": "means over the cells", "cells_without_a_result": 0, "barrier_standard_error_eV": 0.14, "barrier_standard_error_is": "from the 0.14 eV by which such a contact's cells usually scatter", "chemical_potentials_against_the_elements_eV": {"In": -0.37, "Al": -0.85, "As": -0.37, "Rh": -0.52, "Sb": -0.52}, "cells": [{"contact_face": "(001)", "contact_strains_percent": [0.9, -2.0], "area_angstrom2": 69.1, "formula": "Al16As34In22Rh24Sb22", "electron_barrier_eV": 0.67, "hole_barrier_eV": 0.69, "interface_energy_J_per_m2": 0.95, "k_mesh": [4, 2, 1], "largest_force_eV_per_angstrom": 0.116, "relaxation_settled": true, "thickest_mixed_layer_angstrom": 0.2, "contact_atoms": 46, "contact_atoms_over_3.6_angstrom_from_the_semiconductors": 27, "structure_from_the_learned_potential": {"lattice_angstrom": [[4.156, 4.156, 0.0], [-8.311, 8.311, 0.0], [-5.979, 2.108, 39.29]], "species": ["Sb", "Sb", "Sb", "Sb", "Sb", "Sb", "Rh", "Rh", "Rh", "Rh", "Rh", "Rh", "As", "Sb", "Sb", "As", "In", "In", "In", "In", "In", "As", "As", "As", "As", "Al", "Al", "Al", "Al", "As", "As", "As", "As", "In", "In", "In", "In", "As", "As", "As", "As", "Al", "Al", "Al", "Al", "As", "As", "As", "As", "In", "In", "In", "In", "As", "As", "As", "As", "Al", "Al", "Al", "Al", "As", "As", "As", "As", "In", "In", "In", "In", "As", "As", "As", "As", "Al", "Al", "Al", "Al", "As", "As", "As", "As", "In", "In", "In", "In", "In", "Sb", "Sb", "Rh", "Rh", "Rh", "Rh", "Rh", "Rh", "Sb", "Sb", "Sb", "Sb", "Sb", "Sb", "Rh", "Rh", "Rh", "Rh", "Rh", "Rh", "Sb", "Sb", "Sb", "Sb", "Sb", "Sb", "Rh", "Rh", "Rh", "Rh", "Rh", "Rh"], "cartesian_positions_angstrom": [[-3.474, 10.007, -15.737], [2.069, 4.475, -15.75], [-0.699, 7.241, -15.677], [-1.018, 4.176, -14.65], [-6.576, 9.782, -14.544], [-3.713, 6.853, -14.427], [-6.322, 7.19, -13.898], [-0.9, 1.594, -13.889], [-3.595, 4.233, -13.777], [-4.237, 9.241, -13.33], [1.228, 3.762, -13.226], [-1.388, 6.323, -13.113], [1.17, 6.235, -12.585], [-4.365, 11.94, -12.462], [-1.738, 8.929, -12.441], [-5.784, 8.226, -11.631], [-0.856, 4.028, -11.591], [1.803, 2.329, -10.665], [-2.141, 6.433, -10.47], [-2.008, 10.329, -9.936], [-2.227, 2.249, -9.902], [-4.326, 10.403, -8.755], [0.046, 2.012, -8.61], [-3.988, 6.228, -8.553], [-0.22, 6.268, -8.531], [0.028, 8.326, -7.171], [-4.167, 8.386, -7.299], [0.013, -0.083, -7.28], [-0.004, 4.118, -7.245], [-2.099, 8.351, -5.916], [-6.227, 8.29, -5.927], [2.088, 4.161, -5.928], [-2.05, 4.137, -5.878], [-2.078, 6.233, -4.298], [-6.233, 6.233, -4.298], [2.078, 2.078, -4.298], [2.078, 6.233, -4.298], [0.0, 6.233, -2.695], [-4.156, 6.233, -2.695], [-4.156, 10.389, -2.695], [0.0, 2.078, -2.695], [0.0, 8.311, -1.348], [-4.156, 8.311, -1.348], [0.0, 0.0, -1.348], [0.0, 4.156, -1.348], [-2.078, 8.311, 0.0], [-6.233, 8.311, 0.0], [2.078, 4.156, 0.0], [-2.078, 4.156, 0.0], [-2.078, 6.233, 1.603], [-6.233, 6.233, 1.603], [2.078, 2.078, 1.603], [2.078, 6.233, 1.603], [0.0, 6.233, 3.206], [-4.156, 6.233, 3.206], [-4.156, 10.389, 3.206], [0.0, 2.078, 3.206], [0.0, 8.311, 4.554], [-4.156, 8.311, 4.554], [0.0, 0.0, 4.554], [0.0, 4.156, 4.554], [-2.084, 8.294, 5.902], [-6.221, 8.309, 5.893], [2.076, 4.131, 5.907], [-2.084, 4.176, 5.896], [-2.079, 2.082, 7.468], [-6.168, 6.231, 7.486], [-6.215, 10.365, 7.524], [-2.168, 6.233, 7.534], [-0.034, 6.312, 9.039], [-4.072, 10.317, 9.073], [-0.011, 2.013, 9.09], [-4.202, 6.24, 9.244], [-0.021, 4.207, 10.27], [-4.149, 12.348, 10.435], [-0.114, 8.263, 10.577], [-4.135, 8.359, 10.587], [2.008, 4.058, 11.61], [-2.042, 4.175, 11.676], [-6.261, 8.511, 11.828], [-2.138, 8.12, 12.14], [-1.52, 2.0, 12.947], [1.348, 2.356, 13.532], [-2.253, 5.768, 13.734], [-4.87, 7.955, 13.95], [-1.671, 8.878, 14.727], [-4.486, 11.408, 14.921], [0.831, 5.946, 15.029], [-0.508, 1.576, 15.573], [-3.356, 4.342, 15.868], [-6.221, 7.084, 16.016], [-1.397, 6.52, 16.264], [-4.018, 9.111, 16.292], [1.552, 3.709, 16.29], [-1.044, 3.865, 16.945], [-6.618, 9.434, 17.019], [-3.919, 6.568, 17.125], [2.787, 4.964, 18.132], [-0.063, 7.654, 18.222], [-2.877, 10.391, 18.317], [-2.634, 7.834, 19.0], [-5.446, 10.673, 18.984], [0.16, 5.058, 18.961], [-4.716, 5.764, 19.628], [-7.495, 8.557, 19.584], [-1.942, 3.0, 19.54], [-4.915, 8.381, 20.3], [0.632, 2.835, 20.35], [-2.092, 5.578, 20.312], [-1.841, 8.633, 21.488], [-4.629, 11.443, 21.477], [0.975, 5.896, 21.482], [-6.187, 7.094, 22.188], [-0.595, 1.545, 22.26], [-3.392, 4.336, 22.197], [-4.118, 9.164, 22.787], [1.461, 3.659, 22.876], [-1.288, 6.396, 22.833]]}, "structure_relaxed_in_r2scan": {"lattice_angstrom": [[4.156, 4.156, 0.0], [-8.311, 8.311, 0.0], [-5.99, 2.114, 39.246]], "species": ["Sb", "Sb", "Sb", "Sb", "Sb", "Sb", "Rh", "Rh", "Rh", "Rh", "Rh", "Rh", "As", "Sb", "Sb", "As", "In", "In", "In", "In", "In", "As", "As", "As", "As", "Al", "Al", "Al", "Al", "As", "As", "As", "As", "In", "In", "In", "In", "As", "As", "As", "As", "Al", "Al", "Al", "Al", "As", "As", "As", "As", "In", "In", "In", "In", "As", "As", "As", "As", "Al", "Al", "Al", "Al", "As", "As", "As", "As", "In", "In", "In", "In", "As", "As", "As", "As", "Al", "Al", "Al", "Al", "As", "As", "As", "As", "In", "In", "In", "In", "In", "Sb", "Sb", "Rh", "Rh", "Rh", "Rh", "Rh", "Rh", "Sb", "Sb", "Sb", "Sb", "Sb", "Sb", "Rh", "Rh", "Rh", "Rh", "Rh", "Rh", "Sb", "Sb", "Sb", "Sb", "Sb", "Sb", "Rh", "Rh", "Rh", "Rh", "Rh", "Rh"], "cartesian_positions_angstrom": [[-3.468, 9.998, -15.717], [2.066, 4.454, -15.741], [-0.696, 7.226, -15.669], [-1.004, 4.174, -14.622], [-6.551, 9.786, -14.511], [-3.702, 6.851, -14.407], [-6.313, 7.172, -13.899], [-0.881, 1.562, -13.91], [-3.582, 4.232, -13.784], [-4.186, 9.237, -13.315], [1.216, 3.75, -13.214], [-1.394, 6.355, -13.145], [1.213, 6.21, -12.544], [-4.364, 11.894, -12.417], [-1.719, 8.925, -12.391], [-5.74, 8.278, -11.639], [-0.869, 4.104, -11.586], [1.68, 2.307, -10.728], [-2.156, 6.435, -10.468], [-2.04, 10.399, -9.936], [-2.209, 2.346, -9.89], [-4.374, 10.382, -8.763], [0.045, 2.01, -8.589], [-4.012, 6.23, -8.556], [-0.214, 6.266, -8.539], [0.019, 8.321, -7.188], [-4.171, 8.377, -7.294], [0.011, -0.097, -7.283], [0.005, 4.121, -7.253], [-2.096, 8.337, -5.906], [-6.232, 8.295, -5.911], [2.089, 4.155, -5.915], [-2.055, 4.145, -5.88], [-2.078, 6.233, -4.298], [-6.233, 6.233, -4.298], [2.078, 2.078, -4.298], [2.078, 6.233, -4.298], [0.0, 6.233, -2.695], [-4.156, 6.233, -2.695], [-4.156, 10.389, -2.695], [0.0, 2.078, -2.695], [0.0, 8.311, -1.348], [-4.156, 8.311, -1.348], [0.0, 0.0, -1.348], [0.0, 4.156, -1.348], [-2.078, 8.311, 0.0], [-6.233, 8.311, 0.0], [2.078, 4.156, 0.0], [-2.078, 4.156, 0.0], [-2.078, 6.233, 1.603], [-6.233, 6.233, 1.603], [2.078, 2.078, 1.603], [2.078, 6.233, 1.603], [0.0, 6.233, 3.206], [-4.156, 6.233, 3.206], [-4.156, 10.389, 3.206], [0.0, 2.078, 3.206], [0.0, 8.311, 4.554], [-4.156, 8.311, 4.554], [0.0, 0.0, 4.554], [0.0, 4.156, 4.554], [-2.081, 8.297, 5.902], [-6.223, 8.311, 5.896], [2.075, 4.132, 5.91], [-2.082, 4.181, 5.902], [-2.074, 2.085, 7.468], [-6.165, 6.229, 7.487], [-6.216, 10.362, 7.535], [-2.16, 6.24, 7.547], [-0.021, 6.313, 9.042], [-4.069, 10.323, 9.07], [-0.019, 2.011, 9.096], [-4.202, 6.234, 9.24], [-0.015, 4.206, 10.273], [-4.136, 12.341, 10.442], [-0.11, 8.26, 10.584], [-4.149, 8.365, 10.581], [2.015, 3.997, 11.61], [-2.031, 4.191, 11.667], [-6.263, 8.555, 11.83], [-2.15, 8.128, 12.136], [-1.535, 1.982, 12.892], [1.289, 2.357, 13.595], [-2.316, 5.747, 13.759], [-4.855, 7.901, 13.932], [-1.691, 8.865, 14.75], [-4.452, 11.397, 14.845], [0.82, 5.956, 14.978], [-0.553, 1.563, 15.621], [-3.377, 4.356, 15.888], [-6.207, 7.085, 16.003], [-1.346, 6.489, 16.305], [-4.056, 9.171, 16.313], [1.541, 3.7, 16.269], [-1.057, 3.843, 16.947], [-6.651, 9.421, 17.012], [-3.908, 6.595, 17.126], [2.77, 4.949, 18.147], [-0.042, 7.688, 18.242], [-2.849, 10.414, 18.309], [-2.625, 7.843, 18.992], [-5.454, 10.668, 18.944], [0.15, 5.056, 18.942], [-4.716, 5.772, 19.668], [-7.508, 8.547, 19.604], [-1.95, 2.981, 19.576], [-4.903, 8.398, 20.28], [0.642, 2.842, 20.329], [-2.084, 5.59, 20.295], [-1.845, 8.627, 21.485], [-4.636, 11.439, 21.477], [0.96, 5.881, 21.475], [-6.178, 7.108, 22.152], [-0.601, 1.563, 22.215], [-3.377, 4.334, 22.161], [-4.113, 9.168, 22.768], [1.47, 3.663, 22.872], [-1.281, 6.405, 22.811]]}}], "notes_on_the_results": {"notes": ["the search could add or remove atoms at the chemical potentials given, as if from a reservoir, and the interface energy includes what that gained; had the two crystals been their only source, with pure elements left over or the alloy's proportions shifted, the same cells would give 1.24 J/m², or less if those elements reacted in turn", "along (001) this ordered alloy is a stack of pure planes, and the search tried only three of each face's four endings, so which parent compound's layer meets the contact, and a surplus of up to a plane, may come from that limit or from only a slight preference"]}, "run_times": ["structure search with the learned potential PET-MAD, 2 runs (116 to 118 atoms): 730 to 755 s each on 16 vCPUs (AMD EPYC).", "r²SCAN relaxation of a contact's cell in our DFT code (118 atoms): 81 s on 16 vCPUs (Intel Xeon).", "r²SCAN single point of a contact's cell in our DFT code (118 atoms): 59 s on 16 vCPUs (Intel Xeon).", "r²SCAN single point of the bulk semiconductor in our DFT code (4 atoms): 5 s on 16 vCPUs (AMD EPYC).", "r²SCAN single points of the bulk references in our DFT code, 6 runs (1 to 8 atoms): 5 to 35 s each on 8 vCPUs (AMD EPYC, Intel Xeon).", "r²SCAN single points of the bulk references in our DFT code (1 atoms): 5 s on 16 vCPUs (AMD EPYC)."]}